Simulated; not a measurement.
{"material": "amorphous C₆₃H₂₂Si₉N₆ at 2.760 g/cm³", "nominal_atomic_percent": {"C": 63.0, "H": 22.0, "N": 6.0, "Si": 9.0}, "how_its_cells_were_made": "Learned potentials (NEPs) cooled 6 melts of about 117 atoms (starting temperature 4000 K) at 8.8 to 35 K/ps, at the stated density. Of several coolings of each, the amorphous one of lowest energy was annealed by the learned potential PET-MAD. The amorphous ones were 5 from NEP89. VASP, in r²SCAN+rVV10 without spin, then relaxed each glass's atoms at 0 K. Springs hindered gas molecules from forming while it was hot. The density is an input. So fast a quench leaves far more dangling bonds than a real film has, and the composition may really crystallise or unmix.", "remarks": ["Some of these results are doubtful; see the notes after them."], "cell": "Number 4 of 5. One cell's values scatter about the glass's.", "atoms_in_the_cell": {"C": 76, "H": 27, "N": 7, "Si": 11}, "structure": {"method": "A learned potential's quench, last relaxed in r²SCAN+rVV10 by our DFT code.", "cubic_cell_side_angstrom": 9.323, "positions_angstrom": {"C": [[3.7, 1.42, 1.2], [2.55, 4.27, 0.43], [5.34, 4.73, 1.0], [9.09, 0.95, 6.39], [7.4, 0.5, 3.81], [0.5, 8.01, 1.19], [5.26, 2.75, 8.13], [1.93, 6.11, 1.75], [4.72, 7.08, 0.5], [6.21, 1.18, 4.49], [7.18, 5.72, 2.87], [1.7, 9.09, 5.7], [3.87, 6.77, 8.72], [7.12, 1.18, 0.14], [3.05, 4.01, 1.9], [6.23, 6.57, 2.35], [1.82, 0.76, 4.63], [0.06, 2.03, 5.52], [6.32, 3.3, 7.2], [7.23, 4.12, 8.19], [0.56, 5.94, 9.08], [4.06, 5.66, 7.89], [2.96, 5.42, 2.55], [3.76, 8.66, 3.6], [3.89, 8.02, 4.98], [8.2, 2.21, 2.08], [6.96, 0.44, 1.37], [7.59, 3.33, 4.33], [3.3, 5.74, 6.72], [3.19, 1.65, 2.7], [1.96, 4.54, 4.73], [1.3, 7.29, 2.17], [6.02, 8.84, 1.57], [5.04, 8.51, 0.53], [8.29, 8.47, 8.27], [1.36, 7.75, 3.42], [3.7, 9.3, 0.58], [7.65, 1.04, 2.46], [2.84, 5.59, 4.04], [2.26, 2.88, 2.62], [8.29, 2.98, 5.63], [7.14, 8.38, 3.66], [3.17, 9.14, 8.44], [5.96, 2.28, 0.04], [6.73, 4.23, 1.16], [7.36, 2.36, 6.67], [0.19, 8.24, 7.54], [2.74, 0.45, 3.48], [0.24, 4.14, 3.24], [7.4, 4.46, 2.28], [2.47, 7.82, 5.57], [7.9, 7.39, 9.17], [3.04, 7.68, 8.08], [0.94, 5.69, 4.99], [0.61, 9.2, 6.54], [0.23, 2.08, 9.3], [7.13, 3.32, 0.15], [7.87, 1.18, 7.08], [4.99, 2.27, 1.27], [1.43, 3.36, 3.86], [2.52, 7.04, 6.88], [4.55, 3.7, 1.86], [9.24, 5.38, 4.06], [1.13, 2.09, 4.69], [1.76, 5.53, 0.54], [8.29, 3.42, 2.95], [6.27, 2.67, 4.32], [6.37, 7.95, 2.66], [8.17, 2.28, 0.56], [7.37, 0.32, 8.16], [7.85, 7.43, 4.51], [5.37, 6.17, 1.29], [1.35, 9.23, 3.41], [8.16, 6.17, 3.79], [9.07, 6.87, 0.58], [1.85, 6.87, 4.48]], "H": [[0.63, 0.42, 2.8], [0.16, 1.43, 8.43], [3.88, 5.91, 2.31], [5.84, 2.89, 3.37], [1.46, 2.58, 1.95], [8.69, 6.3, 1.43], [6.15, 0.82, 5.51], [7.36, 4.37, 4.45], [9.24, 5.04, 9.1], [9.11, 8.67, 1.66], [8.71, 7.87, 5.0], [3.54, 7.91, 2.85], [0.62, 4.53, 2.3], [3.02, 8.72, 1.21], [2.26, 0.39, 8.28], [5.29, 0.87, 4.02], [0.99, 8.1, 8.27], [7.2, 7.74, 0.56], [1.08, 8.6, 0.49], [0.79, 1.45, 0.68], [4.86, 3.82, 2.89], [4.47, 8.66, 5.62], [4.72, 9.04, 3.3], [5.55, 1.84, 2.08], [8.27, 0.64, 4.43], [4.05, 1.98, 3.28], [2.98, 1.94, 0.57]], "N": [[0.94, 4.3, 7.3], [3.97, 3.03, 5.75], [2.45, 2.49, 7.5], [6.07, 7.3, 7.16], [8.14, 5.89, 6.74], [5.72, 5.43, 5.21], [4.22, 0.29, 7.48]], "Si": [[7.02, 6.09, 8.16], [4.33, 4.23, 8.86], [2.51, 3.9, 6.33], [1.47, 3.25, 8.63], [5.49, 3.74, 5.57], [8.61, 4.23, 6.93], [5.67, 8.78, 7.98], [6.85, 6.61, 5.8], [0.67, 6.3, 7.15], [4.2, 6.18, 5.12], [3.99, 1.95, 7.13]]}}, "density": {"method": "It's an input.", "g_per_cm3": 2.76}, "pressure": {"method": "The static pressure at that density, in r²SCAN+rVV10 by our DFT code.", "known_error": "It was within 1.5 GPa of VASP's in 19 films. It depends on the quench, and isn't a prediction of a deposited film's stress.", "caution": "Some of these results are doubtful; see the notes after them.", "gpa": 16.0, "notes_on_the_results": {"caution": ["At this density the quenched network is strongly compressed, so the values below aren't those of a film that is free of stress."]}}, "thermal_conductivity": {"method": "Calculated by the harmonic theory of Allen and Feldman, in r²SCAN+rVV10 without spin, by our plane-wave PAW DFT code. That relaxed the cell's atoms again at its volume, to 0.003 eV/Å, and found its force constants by perturbation theory, at 500 eV and the k-point (¼, ¼, ¼). They were interpolated to 4×4×4 wavevectors. The long-ranged forces of the Born charges are left out in this cell, where the filled and empty levels at that k-point, which may be a defect's, lie within 0.5 eV, and the levels there are smeared by 0.05 eV. A mode's diffusivity sums its couplings to the others by the heat flux, and we gave that sum's delta function a Gaussian's standard deviation of 2.6 meV, which is four spacings of the lower half of the modes. The modes have Bose–Einstein statistics, and the structure is frozen at every temperature. Anharmonicity, the long free paths of sound waves, any electrons' heat and a film's interfaces are left out.", "known_error": "It failed its check, and can read far too low. For 17 films of silicon nitride, silicon and carbon at room temperature, it gave a median 0.7 of the measured value, and 0.4 to 1.0 for eight in ten. It told them apart no better than one constant does. Hydrogenated silicon came out at a third of the measured value, and a bulk diamond-like carbon at under a tenth. Three carbon films read 0.8 to 1.5 at room temperature, and 0.4 to 0.9 at 100 K.", "cautions": ["Some of these results are doubtful; see the notes after them."], "at_300_k_w_per_m_k": 1.43, "along_x_y_and_z_at_300_k_w_per_m_k": [1.25, 1.71, 1.34], "by_temperature_w_per_m_k": {"100 K": 0.417, "150 K": 0.725, "200 K": 1.0, "250 K": 1.24, "300 K": 1.43, "400 K": 1.72, "500 K": 1.9, "600 K": 2.02}, "notes_on_the_results": {"cautions": ["In this cell, halving or doubling the Gaussian changes the value at 100 K by 28%."]}}, "notes_on_the_results": {"remarks": ["1 of the 6 melts ended with crystallites or stacked layers, and is left out."]}, "run_times": ["r²SCAN+rVV10 relaxation, perturbation theory and Allen–Feldman sums in our DFT code (121 atoms): 463 s on 16 vCPUs (AMD EPYC)."]}